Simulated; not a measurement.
{"material": "amorphous Si₀.₉Al₀.₁O₁.₉₅ on monolayer WS₂", "family": "amorphous insulators on monolayer channels", "design": {"channel": "WS2", "host": "Si", "guest": "Al", "share": 0.1, "nitrogen": 0}, "what": "one periodic stack of amorphous Si₀.₉Al₀.₁O₁.₉₅ and monolayer WS₂, with two interfaces", "formula": "Al4W12H8O88S24Si39", "method": "A stack is periodic, with one perfect trigonal prismatic sheet of 12 formula units between the two faces of a film of the insulator. The film was melted and quenched alone by the learned potential PET-MAD, with every mass set to 25 u, and four hydrogens on each face, which extra anions balance (two H₂O in an oxide). Restraints kept it within 21 Å, the anions apart, and each hydrogen on an anion near its face. That potential, with D3's dispersion, laid the sheet on the film and set the stack's height. Then r²SCAN+rVV10 relaxed its atoms for up to about eight steps at Γ, and r²SCAN at one other k-point lined up the sheet and the film's middle by the potentials at their atoms. The insulator's edges are medians over 6 cells of the glass alone, which PET-MAD quenched and r²SCAN relaxed. They are from PBE0 with 1/ε∞ of exact exchange, in one snapshot of PET-MAD's zero-point and 300 K vibrations. The sheet is cut from the 2H crystal, as r²SCAN+rVV10 relaxes that. Its edges are the free sheet's in HSE06, each moved as spin–orbit coupling moves r²SCAN's. The code is our DFT code, but for the crystal, the spin–orbit shifts and the glass's ε∞, which are VASP's.", "check_against_measurements": {"summary": "This method failed its check, against 20 barriers for holes by photoemission on MoS₂ and WS₂ of one or more layers. A change of insulator was 1.31 eV off (root mean square), where 0.5 was allowed and predicting no change gives 1.28. The values were 1.0 eV off, and the worst, one each of TiO₂ and ZnO, 2.5 eV. Three changes of channel on silica were 0.95 eV off, against 0.57. Six conduction edges by internal photoemission were from 0.4 eV too low to 1.4 eV too high. These figures are from before hydrogen was tethered to the anions in the melt. The channel's gap, which the barrier for electrons subtracts, is unchecked, as are the density, the permittivity and the bonds.", "properties": {}}, "caveats": ["The barriers rest on the dipoles of the film's faces, which the potential and the assumed amount of hydrogen set, and the standard errors leave that out. The potential feels no long-range field, and nothing keeps a film unpolarised. So a stack's barriers are for the film's middle, between faces whose own can differ by 2 eV. An insulator that is grown on a sheet may meet it quite differently, and its screening of the sheet's gap isn't included.", "A stack has a gap if r²SCAN gives it over 0.3 eV at its one k-point. The others are averaged in, and the mean is unsound if they are the majority.", "By our own rule, a cell is partly crystallised if its cations' strongest Bragg peak is over half a perfect crystal's. Glassy ones have 0.15 to 0.4 of it, and some lie between.", "The hybrid's gaps of these glasses can miss those of real films by about 2 eV either way. Silica's is 9.9 eV against a measured 8.9 (Afanas'ev and Stesmans, 2000).", "The quick quench leaves defects in some films, such as molecules of water, or silicon with under four anions."], "against_photoemission": "This very pair wasn't compared. In the check's SiO₂ on monolayer WS₂, the barrier for holes is 0.97 eV above one group's measured value. In the check's SiO₂ on multilayer WS₂, the insulator's conduction edge over the channel's valence edge is 0.59 eV above one group's measured value, and the barrier for holes is 0.85 eV above one group's measured value. This design may miss by another amount.", "this_stack": {"electron_barrier_ev": 2.861, "hole_barrier_ev": 4.368, "r2scan_gap_at_one_k_point_ev": 2.404}, "mean_of_all_stacks": {"electron_barrier_ev": 2.832, "hole_barrier_ev": 4.398, "percent_with_a_gap": 87.5}, "partly_crystallised": false, "strongest_bragg_peak_of_the_cations": 0.218, "closest_pair_across_without_hydrogen": {"atoms": "S–Al", "angstrom": 2.54}, "hydrogens_on_no_anion": 0, "oxygens_with_two_or_more_hydrogens": 1, "silicons_with_under_four_anions": 0, "quench_ps": 13.8, "structure_from_learned_potential": {"lattice_angstrom": [[10.97, 0.0, 0.0], [-5.485, 9.5, 0.0], [0.0, 0.0, 27.248]], "sites_fractional": [["W", 0.2064, 0.6672, 0.0609], ["S", 0.8742, 0.3351, 0.0036], ["S", 0.8732, 0.3346, 0.1167], ["W", 0.3728, 0.0007, 0.062], ["S", 0.0402, 0.668, 0.0037], ["S", 0.0402, 0.6674, 0.1184], ["W", 0.2066, 0.1673, 0.0622], ["S", 0.873, 0.8326, 0.0038], ["S", 0.8727, 0.8342, 0.1187], ["W", 0.3727, 0.5005, 0.0616], ["S", 0.0428, 0.1679, 0.0042], ["S", 0.0386, 0.1672, 0.119], ["W", 0.5393, 0.833, 0.0604], ["S", 0.207, 0.5009, 0.0037], ["S", 0.206, 0.5015, 0.1186], ["W", 0.5391, 0.3343, 0.0625], ["S", 0.2069, 0.0012, 0.0044], ["S", 0.2061, 0.9999, 0.1193], ["W", 0.7063, 0.6673, 0.0613], ["S", 0.373, 0.3334, 0.0047], ["S", 0.3728, 0.3349, 0.1196], ["W", 0.8757, 0.0006, 0.061], ["S", 0.5393, 0.6658, 0.0037], ["S", 0.5401, 0.6689, 0.1185], ["W", 0.7064, 0.168, 0.0603], ["S", 0.3729, 0.8352, 0.0038], ["S", 0.374, 0.8335, 0.1183], ["W", 0.8732, 0.5019, 0.061], ["S", 0.537, 0.1686, 0.0053], ["S", 0.5414, 0.1673, 0.119], ["W", 0.0396, 0.834, 0.0614], ["S", 0.7047, 0.4993, 0.0045], ["S", 0.7073, 0.502, 0.119], ["W", 0.041, 0.334, 0.061], ["S", 0.7099, 0.0002, 0.0036], ["S", 0.7069, 0.0012, 0.1173], ["O", 0.1559, 0.6645, 0.5419], ["Si", 0.4875, 0.8752, 0.5493], ["Si", 0.3352, 0.2101, 0.8608], ["O", 0.8122, 0.3911, 0.7975], ["O", 0.6453, 0.9173, 0.8712], ["O", 0.0397, 0.9623, 0.2841], ["Si", 0.8943, 0.3028, 0.5294], ["O", 0.9847, 0.0524, 0.8095], ["Si", 0.101, 0.3029, 0.59], ["O", 0.2827, 0.7667, 0.7264], ["Si", 0.0428, 0.7178, 0.5381], ["Si", 0.2543, 0.0736, 0.6575], ["O", 0.9991, 0.4794, 0.7281], ["O", 0.8587, 0.9717, 0.6224], ["O", 0.292, 0.522, 0.2746], ["Si", 0.5883, 0.1872, 0.8802], ["O", 0.6586, 0.3782, 0.473], ["O", 0.0806, 0.511, 0.8216], ["O", 0.6611, 0.3587, 0.8825], ["O", 0.0946, 0.2236, 0.6401], ["Si", 0.9634, 0.4095, 0.7822], ["O", 0.4799, 0.7844, 0.2821], ["Si", 0.4029, 0.0752, 0.3022], ["O", 0.6703, 0.7277, 0.5826], ["Si", 0.403, 0.1728, 0.7545], ["O", 0.2296, 0.6898, 0.3252], ["O", 0.2178, 0.1458, 0.3507], ["O", 0.0111, 0.1446, 0.4646], ["O", 0.9386, 0.2423, 0.5768], ["O", 0.3309, 0.1783, 0.7037], ["O", 0.4007, 0.7129, 0.5669], ["O", 0.4008, 0.2373, 0.4287], ["O", 0.3785, 0.0171, 0.7626], ["O", 0.8625, 0.9393, 0.3504], ["Si", 0.9239, 0.5506, 0.6976], ["O", 0.8049, 0.5985, 0.4147], ["O", 0.3955, 0.6222, 0.3652], ["O", 0.6489, 0.5056, 0.81], ["O", 0.9367, 0.6347, 0.4927], ["O", 0.7711, 0.7819, 0.2673], ["Si", 0.3331, 0.8578, 0.776], ["O", 0.0058, 0.3645, 0.2844], ["Al", 0.3493, 0.2788, 0.56], ["O", 0.5685, 0.289, 0.751], ["Si", 0.1769, 0.1114, 0.2923], ["Si", 0.1334, 0.6564, 0.8516], ["O", 0.2669, 0.4226, 0.4413], ["O", 0.3324, 0.2046, 0.8013], ["Al", 0.7464, 0.0449, 0.9138], ["Si", 0.9299, 0.6334, 0.3747], ["O", 0.4329, 0.3772, 0.875], ["Si", 0.828, 0.4971, 0.595], ["O", 0.4818, 0.2085, 0.3401], ["Si", 0.7028, 0.4303, 0.7714], ["O", 0.3106, 0.1584, 0.6066], ["O", 0.7897, 0.1626, 0.4985], ["O", 0.5112, 0.0395, 0.2761], ["O", 0.755, 0.9769, 0.4306], ["O", 0.133, 0.8932, 0.5428], ["Si", 0.8469, 0.0565, 0.4789], ["O", 0.1614, 0.241, 0.2703], ["O", 0.4074, 0.4038, 0.3627], ["O", 0.6911, 0.6115, 0.5039], ["Si", 0.6216, 0.5747, 0.5589], ["O", 0.9289, 0.0728, 0.714], ["O", 0.9439, 0.884, 0.8858], ["Si", 0.6144, 0.9718, 0.8203], ["O", 0.7351, 0.0076, 0.7797], ["O", 0.1759, 0.1403, 0.8808], ["Si", 0.1559, 0.3753, 0.2903], ["O", 0.0001, 0.6624, 0.8758], ["O", 0.0925, 0.7433, 0.3932], ["O", 0.2835, 0.9432, 0.6604], ["Si", 0.7905, 0.0251, 0.3735], ["O", 0.311, 0.1138, 0.2649], ["O", 0.7903, 0.5389, 0.7275], ["Si", 0.4359, 0.9383, 0.4506], ["O", 0.5013, 0.8754, 0.4896], ["O", 0.2385, 0.6673, 0.8955], ["O", 0.1855, 0.2731, 0.5437], ["O", 0.0853, 0.9967, 0.6641], ["O", 0.6444, 0.9768, 0.3438], ["O", 0.4041, 0.9605, 0.5622], ["O", 0.4651, 0.8509, 0.7988], ["O", 0.8792, 0.1935, 0.3701], ["O", 0.1567, 0.3887, 0.3531], ["Si", 0.3552, 0.6582, 0.3114], ["O", 0.6792, 0.491, 0.5929], ["Si", 0.2413, 0.805, 0.3652], ["O", 0.377, 0.8492, 0.4011], ["O", 0.9206, 0.1048, 0.9002], ["O", 0.2952, 0.9301, 0.4738], ["Si", 0.6034, 0.4657, 0.8672], ["O", 0.9443, 0.6622, 0.5861], ["Si", 0.2994, 0.988, 0.5284], ["O", 0.1871, 0.47, 0.5954], ["Si", 0.7738, 0.5536, 0.4714], ["O", 0.3961, 0.1719, 0.5173], ["O", 0.8639, 0.4583, 0.6478], ["O", 0.8268, 0.392, 0.5527], ["Al", 0.1325, 0.3146, 0.4814], ["O", 0.0365, 0.3955, 0.4986], ["O", 0.0392, 0.7139, 0.6887], ["O", 0.6072, 0.1161, 0.8302], ["O", 0.4181, 0.1326, 0.884], ["Si", 0.5908, 0.9508, 0.2877], ["O", 0.2057, 0.7922, 0.8156], ["Si", 0.8901, 0.8481, 0.3092], ["Si", 0.3098, 0.4622, 0.3855], ["O", 0.7934, 0.2451, 0.2244], ["Si", 0.985, 0.0641, 0.6603], ["O", 0.2842, 0.9443, 0.3337], ["O", 0.671, 0.6052, 0.9006], ["O", 0.9012, 0.7165, 0.3313], ["O", 0.923, 0.4871, 0.362], ["O", 0.2246, 0.6913, 0.636], ["O", 0.6342, 0.9471, 0.5783], ["Si", 0.903, 0.0979, 0.7705], ["O", 0.4582, 0.4572, 0.5552], ["Si", 0.0065, 0.047, 0.8686], ["O", 0.6679, 0.1472, 0.9211], ["Si", 0.512, 0.2321, 0.4656], ["O", 0.5426, 0.1091, 0.4482], ["O", 0.7116, 0.9907, 0.2471], ["Al", 0.9634, 0.3603, 0.3476], ["O", 0.9604, 0.2628, 0.7806], ["Si", 0.2393, 0.6318, 0.5844], ["Si", 0.378, 0.2464, 0.3706], ["Si", 0.2066, 0.7817, 0.6779], ["Si", 0.7524, 0.8984, 0.5767], ["O", 0.8261, 0.946, 0.5231], ["H", 0.8185, 0.2833, 0.1917], ["H", 0.8791, 0.2986, 0.2443], ["H", 0.7544, 0.8507, 0.2508], ["H", 0.7504, 0.0881, 0.2333], ["H", 0.3266, 0.6746, 0.8864], ["H", 0.9248, 0.5773, 0.8899], ["H", 0.9875, 0.8282, 0.8781], ["H", 0.7424, 0.6956, 0.8879]]}, "structure_after_r2scan": {"lattice_angstrom": [[10.97, 0.0, 0.0], [-5.485, 9.5, 0.0], [0.0, 0.0, 27.248]], "sites_fractional": [["W", 0.2381, 0.6775, 0.0654], ["S", 0.9052, 0.3453, 0.0074], ["S", 0.9049, 0.3438, 0.1225], ["W", 0.4039, 0.0105, 0.0663], ["S", 0.0714, 0.6777, 0.008], ["S", 0.0716, 0.6773, 0.1232], ["W", 0.2382, 0.1775, 0.0662], ["S", 0.9047, 0.8425, 0.0077], ["S", 0.9048, 0.8451, 0.1233], ["W", 0.4045, 0.511, 0.0659], ["S", 0.0741, 0.1784, 0.0079], ["S", 0.0704, 0.177, 0.1232], ["W", 0.5701, 0.843, 0.0649], ["S", 0.2386, 0.5109, 0.0078], ["S", 0.2372, 0.5106, 0.1232], ["W", 0.5709, 0.3451, 0.067], ["S", 0.2381, 0.011, 0.0083], ["S", 0.237, 0.0101, 0.1238], ["W", 0.738, 0.6779, 0.0658], ["S", 0.4051, 0.3442, 0.0087], ["S", 0.4037, 0.3447, 0.1241], ["W", 0.9064, 0.0107, 0.0648], ["S", 0.5707, 0.676, 0.0079], ["S", 0.5713, 0.6787, 0.1233], ["W", 0.7377, 0.1787, 0.0648], ["S", 0.4036, 0.8449, 0.0077], ["S", 0.4052, 0.8432, 0.1232], ["W", 0.9049, 0.511, 0.0656], ["S", 0.568, 0.1796, 0.0097], ["S", 0.5721, 0.1772, 0.1237], ["W", 0.0711, 0.844, 0.0657], ["S", 0.7371, 0.5102, 0.0087], ["S", 0.7396, 0.5122, 0.1239], ["W", 0.0716, 0.3441, 0.0652], ["S", 0.739, 0.0101, 0.0069], ["S", 0.7384, 0.0112, 0.1216], ["O", 0.1448, 0.6615, 0.5411], ["Si", 0.4776, 0.8726, 0.5473], ["Si", 0.3349, 0.202, 0.8613], ["O", 0.8085, 0.3845, 0.7967], ["O", 0.6452, 0.9121, 0.8719], ["O", 0.0252, 0.9615, 0.2822], ["Si", 0.8851, 0.3024, 0.5283], ["O", 0.9863, 0.0506, 0.809], ["Si", 0.0914, 0.2995, 0.5884], ["O", 0.2841, 0.7659, 0.7247], ["Si", 0.0329, 0.716, 0.5368], ["Si", 0.2489, 0.071, 0.6567], ["O", 0.9944, 0.4753, 0.727], ["O", 0.8497, 0.9693, 0.6211], ["O", 0.2806, 0.5209, 0.2716], ["Si", 0.588, 0.1798, 0.8815], ["O", 0.648, 0.3747, 0.4714], ["O", 0.0781, 0.5077, 0.8203], ["O", 0.6605, 0.3512, 0.8835], ["O", 0.0848, 0.2202, 0.6386], ["Si", 0.9605, 0.4052, 0.7812], ["O", 0.4736, 0.7819, 0.2798], ["Si", 0.3891, 0.0717, 0.3007], ["O", 0.6617, 0.726, 0.5809], ["Si", 0.4006, 0.1687, 0.754], ["O", 0.2217, 0.6921, 0.3216], ["O", 0.2051, 0.144, 0.3489], ["O", 0.9995, 0.1441, 0.463], ["O", 0.9294, 0.24, 0.5751], ["O", 0.3234, 0.1722, 0.7039], ["O", 0.3907, 0.7099, 0.5643], ["O", 0.3902, 0.2357, 0.4265], ["O", 0.38, 0.0143, 0.7613], ["O", 0.8503, 0.9371, 0.3496], ["Si", 0.9201, 0.5492, 0.6976], ["O", 0.7954, 0.5947, 0.4132], ["O", 0.3827, 0.6197, 0.3624], ["O", 0.6454, 0.4973, 0.8111], ["O", 0.927, 0.6314, 0.4915], ["O", 0.756, 0.7784, 0.2669], ["Si", 0.3338, 0.8551, 0.7749], ["O", 0.9936, 0.3633, 0.2805], ["Al", 0.3398, 0.2756, 0.5588], ["O", 0.5655, 0.286, 0.7493], ["Si", 0.1639, 0.1097, 0.2904], ["Si", 0.1336, 0.6537, 0.8503], ["O", 0.2545, 0.4205, 0.4386], ["O", 0.3324, 0.1987, 0.8017], ["Al", 0.7488, 0.0401, 0.9143], ["Si", 0.9191, 0.6307, 0.3725], ["O", 0.4315, 0.3684, 0.8762], ["Si", 0.8204, 0.4976, 0.5946], ["O", 0.4696, 0.2071, 0.3376], ["Si", 0.6994, 0.4252, 0.7713], ["O", 0.3057, 0.158, 0.6059], ["O", 0.7789, 0.1628, 0.4973], ["O", 0.4947, 0.0326, 0.2745], ["O", 0.7432, 0.9772, 0.4292], ["O", 0.1233, 0.8916, 0.5407], ["Si", 0.8356, 0.0563, 0.4775], ["O", 0.1505, 0.2399, 0.2681], ["O", 0.3946, 0.4015, 0.3601], ["O", 0.6818, 0.608, 0.5027], ["Si", 0.6126, 0.5722, 0.5577], ["O", 0.9249, 0.0675, 0.7134], ["O", 0.9396, 0.8762, 0.8838], ["Si", 0.614, 0.9668, 0.8211], ["O", 0.7348, 0.0028, 0.7804], ["O", 0.1751, 0.1306, 0.8807], ["Si", 0.1436, 0.3744, 0.287], ["O", 0.0018, 0.6605, 0.8754], ["O", 0.0818, 0.7378, 0.3912], ["O", 0.2779, 0.9405, 0.6588], ["Si", 0.7779, 0.0232, 0.3719], ["O", 0.2966, 0.1089, 0.2632], ["O", 0.7873, 0.5368, 0.7281], ["Si", 0.4257, 0.9352, 0.4484], ["O", 0.4923, 0.8739, 0.4876], ["O", 0.2407, 0.666, 0.8935], ["O", 0.1759, 0.2697, 0.5421], ["O", 0.0791, 0.9941, 0.6614], ["O", 0.6307, 0.9735, 0.3426], ["O", 0.3939, 0.9578, 0.5599], ["O", 0.4647, 0.8475, 0.7986], ["O", 0.8667, 0.1912, 0.3671], ["O", 0.1439, 0.3871, 0.3499], ["Si", 0.3452, 0.6569, 0.3083], ["O", 0.6707, 0.4899, 0.5923], ["Si", 0.2309, 0.8024, 0.3632], ["O", 0.366, 0.8445, 0.3992], ["O", 0.9221, 0.0994, 0.9002], ["O", 0.2847, 0.9264, 0.4716], ["Si", 0.6019, 0.4575, 0.8684], ["O", 0.9346, 0.663, 0.5849], ["Si", 0.2892, 0.9854, 0.5261], ["O", 0.178, 0.4668, 0.5936], ["Si", 0.7644, 0.5504, 0.47], ["O", 0.3851, 0.1686, 0.5152], ["O", 0.8591, 0.4603, 0.6471], ["O", 0.8195, 0.3927, 0.5521], ["Al", 0.1223, 0.3134, 0.4796], ["O", 0.027, 0.3944, 0.4973], ["O", 0.0367, 0.7126, 0.6893], ["O", 0.6081, 0.1114, 0.831], ["O", 0.4176, 0.1242, 0.8844], ["Si", 0.5795, 0.9493, 0.2863], ["O", 0.204, 0.7882, 0.8136], ["Si", 0.8775, 0.8469, 0.3081], ["Si", 0.2964, 0.4597, 0.3826], ["O", 0.761, 0.2532, 0.2277], ["Si", 0.9777, 0.0602, 0.659], ["O", 0.2718, 0.944, 0.3337], ["O", 0.6697, 0.597, 0.9018], ["O", 0.891, 0.7168, 0.33], ["O", 0.911, 0.4848, 0.3582], ["O", 0.2173, 0.6878, 0.6348], ["O", 0.6234, 0.9441, 0.577], ["Si", 0.902, 0.0938, 0.7703], ["O", 0.4493, 0.4538, 0.5538], ["Si", 0.0062, 0.0407, 0.8682], ["O", 0.667, 0.1384, 0.9224], ["Si", 0.5011, 0.2294, 0.4634], ["O", 0.531, 0.1064, 0.4455], ["O", 0.7046, 0.9969, 0.2466], ["Al", 0.9495, 0.3567, 0.3437], ["O", 0.9587, 0.259, 0.7793], ["Si", 0.2301, 0.6289, 0.5829], ["Si", 0.366, 0.2446, 0.3684], ["Si", 0.2035, 0.7796, 0.6773], ["Si", 0.7428, 0.8969, 0.5755], ["O", 0.8152, 0.9457, 0.5217], ["H", 0.7357, 0.3024, 0.2044], ["H", 0.8566, 0.3167, 0.2392], ["H", 0.7421, 0.8453, 0.248], ["H", 0.7342, 0.0905, 0.2323], ["H", 0.3291, 0.6733, 0.8848], ["H", 0.9283, 0.5772, 0.8909], ["H", 0.9841, 0.8204, 0.8771], ["H", 0.7403, 0.6878, 0.8892]]}, "definitions": "The barrier for holes is the channel's valence edge less the insulator's, and that for electrons is the insulator's conduction edge less the channel's. By our own rule, the glass's valence edge passes over one filled level for every 20 anions, which in oxides usually puts it 0.2 to 0.7 eV under the highest, and with nitrogen can put it further. Its conduction edge passes over up to as many empty levels that are spread over fewer than ten atoms.", "run_times": ["r²SCAN and HSE06 on the channel in our DFT code, 2 runs (3 to 12 atoms): 22 to 28 s each on 16 vCPUs (AMD EPYC, Intel Xeon).", "melt, quench and vibrations of the glass with PET-MAD, 6 runs (118 atoms): 2,426 to 2,746 s each on 4 vCPUs (AMD EPYC).", "r²SCAN relaxation of the glass in our DFT code, 6 runs (118 atoms): 82 to 181 s each on 16 vCPUs (AMD EPYC, Intel Xeon).", "levels of the glass in our DFT code, once with HSE06 and twice with dielectric-dependent PBE0, 6 runs (118 atoms): 219 to 574 s each on 16 vCPUs (AMD EPYC, Intel Xeon).", "melt and quench of the film with PET-MAD, 16 runs (139 atoms): 1,039 to 2,662 s each on 4 vCPUs (AMD EPYC, Intel Xeon).", "relaxation of the sheet on the film with PET-MAD and D3, 16 runs (175 atoms): 372 to 1,192 s each on 4 vCPUs (AMD EPYC).", "r²SCAN+rVV10 relaxation of the stack in our DFT code, 16 runs (175 atoms): 63 to 124 s each on 16 vCPUs (AMD EPYC, Intel Xeon)."]}